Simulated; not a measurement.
{"formula": "YV4Fe8", "space_group": "I4/mmm", "property": "magnetic ground state among collinear orders", "method": {"name": "r²SCAN", "program": "dft", "known_error": "On metals of V to Ni other than oxides and halides in our tests, it told rightly whether a magnet has a net moment or is an antiferromagnet in 82 of 96, made strong magnets' net moments 14% too large on average, and gave moments to 13 of 22 that have no magnetic order. Its competing phases and elements may have used any of our builds. Put on one zero, their energies agreed within 0.13 meV per atom in nine of ten, but about one magnetic run in fifty ended in another state."}, "notes": ["The moments are spins alone, and a site's is that within a sphere whose radius is about 0.4 of its atom's shortest bond.", "A label such as Fe1 counts that element's sites, in the structure's order.", "The polarisation is averaged over about 0.1 eV.", "Moments that are too large can reverse the polarisation's sign, as they do in iron.", "r²SCAN puts the magnetic metals Cr, Fe and Co too low in energy beside many of their compounds, so one that has been made can seem unstable, most of all where that element is among its competing phases.", "In our tests r²SCAN made most magnetic metals' net moments too large, a few by over half. A weak moment can be several times too large, and even a large one may not be real."], "caution": "Some of these results are doubtful; see the notes after them.", "values": {"magnetic_order": "ferrimagnetic", "kind_of_order_is_decided_in_this_method": true, "net_moment_μB_per_formula_unit": 11.05, "magnetisation_T": 0.73, "site_moments_μB": {"Y": -0.32, "V": -1.38, "Fe1": 2.32, "Fe2": 2.57}, "spin_polarisation_at_fermi_level_percent": 46, "list_of_orders": [{"order": "the ground state's order (spins opposed in none of the Fe1–Fe1 pairs at 2.37 Å, none of the V–V pairs at 2.44 Å, none of the Fe1–Fe2 pairs at 2.47 Å, all of the Fe2–V pairs at 2.63 Å and all of the Fe1–V pairs at 2.63 Å)", "energy_meV_per_magnetic_atom": 0}, {"order": "spins opposed in none of the Fe1–Fe1 pairs at 2.37 Å, none of the V–V pairs at 2.44 Å, 1/4 of the Fe1–Fe2 pairs at 2.47 Å, 3/4 of the Fe2–V pairs at 2.63 Å and all of the Fe1–V pairs at 2.63 Å", "energy_meV_per_magnetic_atom": 71}, {"order": "spins opposed in none of the Fe1–Fe1 pairs at 2.37 Å, none of the V–V pairs at 2.44 Å, half of the Fe1–Fe2 pairs at 2.47 Å, all of the Fe2–V pairs at 2.63 Å and half of the Fe1–V pairs at 2.63 Å (0.9 μB on V)", "energy_meV_per_magnetic_atom": 128}, {"order": "spins opposed in all of the Fe1–Fe1 pairs at 2.37 Å, none of the V–V pairs at 2.44 Å, half of the Fe1–Fe2 pairs at 2.47 Å, none of the Fe2–V pairs at 2.63 Å and half of the Fe1–V pairs at 2.63 Å (0.2 μB on V)", "energy_meV_per_magnetic_atom": 198}]}, "structure": {"cell": {"a": 8.616, "c": 4.747}, "sites": [["Y", "2a", 0, 0, 0], ["V", "8i", 0.3583, 0, 0], ["Fe", "8f", 0.25, 0.25, 0.25], ["Fe", "8j", 0.2727, 0.5, 0]], "relaxed_in": "r²SCAN", "starting_structure": "a guess, made by putting other elements into another crystal's structure, and relaxing or resizing it with learned potentials"}, "ground_state": {"method": "r²SCAN", "program": "dft", "energy_above_hull_meV_per_atom": 79}, "notes_on_the_results": {"notes": ["By their coarse meshes of k-points, the list's energies can be several meV off.", "Spins are parallel out to 2.47 Å, and opposed in all of the Fe2–V pairs at 2.63 Å and in all of the Fe1–V pairs at 2.63 Å.", "This is the lowest state found from 55 collinear starts. The list's distances and energies, per V or Fe atom, are from rougher runs with fewer k-points, on the structure relaxed from parallel spins. Some spins of a parallel start turned over by themselves, so there is no relaxed parallel state to compare with. The list leaves out further states, from +128 up."]}}